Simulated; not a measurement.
{"formula": "Tl4CdI6", "space_group": "P4/mnc", "property": "relaxed structure and ground state", "method": {"name": "PBE+D3", "program": "dft", "in_general": "The crystal is relaxed with density functional theory in a plane-wave PAW code, using PBE+D3, with spin. That is PBE, a GGA functional, with the D3(BJ) correction for dispersion forces. DFT starts from a learned potential's guess (PET-MAD or PET-OMat) where that lies near the starting structure, and from the starting structure too where the guess goes far. A few collinear magnetic orders are tried wherever a moment survives, and the relaxation keeps the starting symmetry unless such an order lowers it. All this is at 0 K, for perfectly ordered crystals, without zero-point energy, spin–orbit coupling or a Hubbard U.", "caveats": ["Spin–orbit coupling, which is left out, may narrow this gap. In our tests on 202 insulators with thallium, pooled over methods from PBE and r²SCAN to hybrids and G₀W₀, it took 0.15 eV off the gap in the median, and up to 1.0."]}, "structure": {"cell": {"a": 9.131, "c": 9.654}, "sites": [["Tl", "8g", 0.1476, 0.6476, 0.25], ["Cd", "2a", 0, 0, 0], ["I", "4e", 0, 0, 0.2959], ["I", "8h", 0.1398, 0.3134, 0]], "relaxed_in": "PBE+D3", "starting_structure": "a measured one from the Crystallography Open Database", "before_relaxation": {"space_group": "P4/mnc", "cell": {"a": 9.229, "c": 9.605}, "sites": [["Tl", "8g", 0.1466, 0.6466, 0.25], ["Cd", "2a", 0, 0, 0], ["I", "4e", 0, 0, 0.289], ["I", "8h", 0.1411, 0.3157, 0]]}}, "values": {"volume_Å3_per_atom": 36.58, "density_g_per_cm3": 6.98, "formation_energy_eV_per_atom": -0.632, "band_gap_eV": 1.99, "least_direct_gap_eV": 1.99, "magnetic_order": "none"}, "measured": ["Measured at an unlisted temperature: a = 9.229 Å and c = 9.605 Å (Wang et al., Crystal Growth & Design, 2014; COD 4510234). The relaxed volume is 1.6% smaller. In the measured cell, the relaxed fractional coordinates put every atom within 0.07 Å of its measured place."], "notes_on_the_results": {"notes": ["Relaxed Tl₄CdI₆: space group P4/mnc, 22 atoms in the primitive cell, 36.58 Å³ per atom, 6.98 g/cm³", "Neighbours: Tl has 8 I at 3.45 to 3.89 Å and 1 Tl at 3.81 Å. Cd has 6 I (2 at 2.86 and 4 at 3.13 Å) [CdI₆ octahedron]. I1 has 1 Cd at 2.86 Å and 4 Tl at 3.52 Å. I2 has 1 Cd at 3.13 Å and 6 Tl (2 at 3.45, 2 at 3.58 and 2 at 3.89 Å).", "Formation energy: −0.632 eV per atom, from hcp Tl (space group P6_3/mmc), hcp Cd (space group P6_3/mmc) and solid I₂ (space group Cmce).", "Magnetism: no moments survive from a start with parallel spins.", "Band gap (PBE+D3): 1.99 eV, direct, at Γ. Spin–orbit coupling, which is left out, may narrow this gap. In our tests on 202 insulators with thallium, pooled over methods from PBE and r²SCAN to hybrids and G₀W₀, it took 0.15 eV off the gap in the median, and up to 1.0."]}, "run_times": {"this_calculation": ["PBE+D3 single point (22 atoms, 3×3×3 k-mesh, spin-polarised): 43 s on 4 vCPUs (AMD EPYC).", "PBE+D3 relaxation, 2 runs (22 atoms): 12 s (3×3×3 k-mesh, 7 steps) and 22 s (54 k-points, 2 steps) on 16 vCPUs.", "PBE+D3 single point with band energies (22 atoms, 3×3×3 k-mesh, bands at 52 k-points): 16 s on 16 vCPUs (AMD EPYC).", "PBE+D3 single point with band energies (22 atoms, 3×3×3 k-mesh, bands at 5 k-points): 15 s on 4 vCPUs (AMD EPYC).", "s-dftd3, D3 dispersion energies at several volumes (22 atoms): 1 s on 4 vCPUs (Intel Xeon).", "Together these used 17 vCPU-minutes."]}}